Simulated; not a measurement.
{"formula": "VRuP2", "space_group": "Pmc2_1", "property": "Bader charges", "method": {"name": "r²SCAN, with Bader's analysis of the density", "program": "our DFT code", "known_error": "In our tests on over 100 crystals, our DFT code's and VASP's mean charges of an element differed by 0.01 e in the median, and by about 0.3 e at most, in perchlorates, where our DFT code's match a calculation with all the electrons."}, "notes": ["Sites are numbered by element in the order of the structure's list, and are given only where an element's atoms differ by 0.05 e or more.", "A Bader charge is not an oxidation state: in a salt it's usually smaller, and in an alloy it also counts how the atoms share the space.", "Our own script averages the atoms' charges, and gives any maximum of the density on a bond between two like atoms of a non-metal or metalloid to those atoms.", "Electrons between the atoms, as in an electride, count as an atom's unless the density has a maximum there.", "The remaining notes are on the crystal's structure and ground state.", "r²SCAN can give a metal moments that are too large, or that the real one lacks, and can choose the wrong order."], "values": {"mean_charges_e": {"V": 1.18, "Ru": 0.11, "P": -0.64}, "charges_of_unlike_sites_e": {"P1": -0.48, "P2": -0.8}, "mean_basin_volumes_Å3": {"V": 9.3, "Ru": 14.1, "P": 15.2}}, "structure": {"cell": {"a": 3.212, "b": 6.17, "c": 5.43}, "sites": [["V", "2a", 0, 0.0402, 0], ["Ru", "2b", 0.5, 0.4392, 0.0089], ["P", "2a", 0, 0.3193, 0.3152], ["P", "2b", 0.5, 0.1849, 0.6899]], "relaxed_in": "r²SCAN", "starting_structure": "a calculated one, made by putting other elements into a structure from the Materials Project or the Crystallography Open Database and relaxing it with the learned potential PET-OMat"}, "ground_state": {"method": "r²SCAN", "program": "our DFT code", "energy_above_hull_meV_per_atom": 55, "magnetic_order": "antiferromagnetic"}, "run_times": {"this_property": ["Our DFT code, r²SCAN single point with Bader charges (16 atoms, 420 k-points, spin-polarised): 70 s on 16 vCPUs (AMD EPYC)."]}}